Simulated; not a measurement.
{"formula": "BaAg2GaF8", "space_group": "P-1", "property": "effective masses", "method": {"name": "r²SCAN without spin–orbit coupling or phonons, as the bare bands' conductivity masses, averaged over each edge's carriers at 300 K", "program": "The DFT code and BoltzTraP2 26.3.1", "known_error": "We have no test on magnets or on bands as narrow as its electrons' and holes', whose masses depend strongly on the functional, and whose real carriers often hop as small polarons."}, "notes": ["A carrier's mass is the harmonic mean over directions.", "The distance to the next band is the least at one k-point, among the states within 0.1 eV of the edge.", "The moments are held in their order, which a real crystal may have lost at 300 K. Another order, even of nearly the same energy, can halve or double a heavy mass.", "Values are capped at 50 mₑ. A heavier mass is only rough, and the interpolation's noise can make it far too light.", "The remaining notes are on the crystal's structure and ground state.", "r²SCAN can choose the wrong magnetic order, or give one to a crystal that really has none."], "caution": "Some of these results are doubtful; see the notes after them.", "structure": {"cell": {"a": 4.735, "b": 5.32, "c": 7.274, "alpha": 99.31, "beta": 94.76, "gamma": 90.19}, "sites": [["Ag", "2i", 0.4461, 0.4751, 0.7384], ["Ba", "1a", 0, 0, 0], ["Ga", "1b", 0, 0, 0.5], ["F", "2i", 0.1003, 0.7563, 0.292], ["F", "2i", 0.1949, 0.8284, 0.6783], ["F", "2i", 0.3125, 0.2162, 0.4824], ["F", "2i", 0.4765, 0.2619, -0.0019]], "relaxed_in": "r²SCAN", "starting_structure": "a calculated one from the Alexandria database"}, "values": {"electron_mass_mₑ": 23, "electron_masses_by_direction_mₑ": {"at 12° from the normal to the ab plane": 13, "at 20° from [110]": 24, "at 25° from a": "over 50"}, "electron_density_of_states_mass_mₑ": 12, "effective_density_of_conduction_states_at_300_K_per_cm3": 1e+21, "distance_to_the_next_conduction_band_of_its_spin_eV": 2.86, "hole_mass_mₑ": 13, "hole_masses_by_direction_mₑ": {"at 28° from [101]": 7.1, "at 4° from [10−1]": 19, "at 13° from the normal to the ac plane": 25}, "hole_density_of_states_mass_mₑ": 9.0, "effective_density_of_valence_states_at_300_K_per_cm3": 6.8e+20, "distance_to_the_next_valence_band_of_its_spin_eV": 0.32}, "ground_state": {"method": "r²SCAN", "program": "dft", "energy_above_hull_meV_per_atom": 77, "magnetic_order": "antiferromagnetic", "kind_of_order_is_decided_in_this_method": false}, "notes_on_the_results": {"notes": ["Electrons: 13.1 mₑ at 12° from the normal to the ab plane, 24.5 at 20° from [110] and 89 at 25° from a, with a harmonic mean of 23.4. Their density-of-states mass, with all bands and valleys, is 11.9 mₑ. At the edge's own wavevector, the next band of its spin lies 3.97 eV higher. Among the states within 0.1 eV of the edge, that vertical distance falls to about 2.86 eV.", "The gap of these bands, 0.32 eV, is well under HSE06's, 0.78, so their edges may be other states than the real ones, or have other shapes.", "The magnetic cell is twice as large as the crystal's primitive cell. That folds the bands, so the next band can be the same one, brought from another wavevector.", "The remaining notes are on the crystal's structure and ground state.", "Started from a learned potential's guess instead, DFT relaxes the crystal into another form, with space group P-1 and 13.76 Å³ per atom, which is 10 meV per atom lower, and which the energy above the hull doesn't count.", "The magnetic order is undecided, since the lowest states are too close to rank with confidence.", "The gap depends on the order: in r²SCAN and on the same k-points, another state, with a net moment of 1.0 μB per formula unit, has a gap that is 0.13 eV narrower.", "Without a U, the gap in r²SCAN of a compound with moments on an open d shell can be several times too narrow."]}, "run_times": {"this_property": ["r²SCAN single point with band energies, 4 runs (24 atoms, 120 k-points, spin-polarised): from 69 s (bands at 225 k-points) to 2.0 min (bands at 320 k-points) on 16 vCPUs (AMD EPYC), summing to 5.9 min.", "BoltzTraP2, band interpolation and Boltzmann transport (24 atoms, 6 bands, 267 irreducible k-points): 3 s on 4 vCPUs (Intel Xeon).", "Together these used 95 vCPU-minutes."]}}